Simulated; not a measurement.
{"formula": "CaTiO3", "space_group": "I4/mcm", "property": "spin–orbit splittings at the band edges", "method": {"name": "r²SCAN with spin–orbit coupling", "program": "dft", "known_error": "In our tests on 11 semiconductors with no atom heavier than tellurium, r²SCAN's split-off energies were typically 5% under the measured ones (in Carrier and Wei, arXiv:cond-mat/0403409), while its gaps are usually too narrow, and its spin splittings have had only one test against measurement (Sakano et al., arXiv:1205.3005)."}, "notes": ["The bands, and so the gap, were made self-consistent with spin–orbit coupling, with no atom moved.", "The crystal has an inversion, which with time reversal keeps every level twofold, so no band's spins are split.", "Coordinates of k are in the reciprocal axes of the conventional cell.", "The remaining notes are on the crystal's structure and ground state.", "The gap in r²SCAN is typically 20 to 30% too narrow, by our tests."], "structure": {"cell": {"a": 5.362, "c": 7.778}, "sites": [["Ca", "4b", 0, 0.5, 0.25], ["Ti", "4c", 0, 0, 0], ["O", "4a", 0, 0, 0.25], ["O", "8h", 0.1914, 0.6914, 0]], "relaxed_in": "r²SCAN", "starting_structure": "a calculated one from the Materials Project"}, "values": {"r²SCAN_gap_without_the_coupling_eV": 2.74, "r²SCAN_gap_with_the_coupling_eV": 2.73, "valence_top_at": "near k = (0.29, 0.29, 0)", "conduction_bottom_at": "Γ", "valence_spin_splitting_meV": 0, "valence_spin_splitting_coefficient_α_eV_Å": 0, "conduction_spin_splitting_meV": 0, "conduction_spin_splitting_coefficient_α_eV_Å": 0}, "measured": ["Measured on CaTiO3 (orthorhombic, Pnma): band gap 3.6 eV.", "Measured on CaTiO3 (Pnma): band gap 3.4 eV.", "Measured on CaTiO3 (orthorhombic perovskite, Pnma): band gap 3.5 eV."], "ground_state": {"method": "r²SCAN", "program": "dft", "energy_above_hull_meV_per_atom": 18, "magnetic_order": "none"}, "notes_on_the_results": {"notes": ["Without the coupling, the conduction edge at Γ has three levels within 111 meV. With it, the second pair of levels there lies 18 meV higher than the first, and the third 122 meV higher. The closest fit to one threefold level has a split-off energy of 25 meV. That doesn't count as a value, since unrelated levels can fit so small an energy by chance.", "Without the coupling, the valence edge isn't a threefold level that lies clear of the other bands, so it gets no split-off energy.", "The remaining notes are on the crystal's structure and ground state.", "The crystal lies 18 meV per atom above another structure of this formula, a measured one (COD 1567488) in space group Pnma."]}, "run_times": {"this_property": ["r²SCAN+SOC single point with band energies (10 atoms, 75 k-points, with a search for the band edges): 27 s on 16 vCPUs (AMD EPYC)."]}}